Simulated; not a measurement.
{"formula": "Ag2Hf3OF12", "space_group": "R-3m", "property": "refractive index and optical absorption", "method": {"name": "r²SCAN by independent particles, moved to HSE06's gap, without excitons, local fields, phonons or spin–orbit coupling", "program": "dft", "known_error": "In our tests on 54 crystals with direct gaps over 1.2 eV, it missed the refractive index measured below the gap by 3% on average, while Abbe numbers were about a quarter too high, and absorption near the edge was often only half the measured."}, "notes": ["The remaining notes are on the crystal's structure and ground state.", "r²SCAN puts Cu's and Ag's filled d levels too high, so such a compound's gap is typically 1 to 2 eV too narrow, and can close."], "caution": "Some of these results are doubtful; see the notes after them.", "structure": {"cell": {"a": 7.605, "c": 27.001}, "sites": [["Ag", "3a", 0, 0, 0], ["Ag", "3b", 0, 0, 0.5], ["Ag", "6c", 0, 0, 0.134], ["Hf", "18h", 0.1515, 0.8485, 0.2671], ["O", "6c", 0, 0, 0.2833], ["F", "18f", 0.347, 0, 0], ["F", "18h", 0.1119, 0.8881, 0.5877], ["F", "18h", 0.1433, 0.8567, 0.194], ["F", "18h", 0.1606, 0.8394, 0.9185]], "relaxed_in": "r²SCAN", "starting_structure": "a guess, made by putting other elements into another crystal's structure, and relaxing or resizing it with learned potentials"}, "values": {"refractive_index_at_long_wavelengths": 1.65, "electronic_permittivity": 2.72, "refractive_index_at_589_nm": 1.66, "refractive_index_at_589_nm_by_polarisation": {"across c": 1.66, "along c": 1.68}, "birefringence_at_long_wavelengths": 0.017, "birefringence_at_589_nm": 0.018, "abbe_number": 75, "onset_of_direct_absorption_at_1_per_μm_eV": 6.33, "onset_above_band_gap_eV": 1.22, "onset_of_direct_absorption_at_10_per_μm_eV": 7.83, "direct_absorption_at_589_nm_per_μm": 0, "efficiency_of_an_ideal_solar_cell_0.5_μm_thick_by_direct_absorption_percent": 0.0}, "ground_state": {"method": "r²SCAN", "program": "dft", "energy_above_hull_meV_per_atom": 0, "magnetic_order": "none"}, "notes_on_the_results": {"notes": ["Every transition is moved up by 1.60 eV, which makes the least direct gap 5.15 eV, as in HSE06. The band gap in HSE06 is 5.11 eV, and without phonons nothing is absorbed between the two.", "The transition across r²SCAN's least direct gap, at Γ, is forbidden or nearly so: its Kane energy 2|p|²/m is under 0.01 eV. The first transition at that point whose mean Kane energy is 1 eV or more lies 2.40 eV higher.", "Direct absorption that is under 1 per μm, but can still matter in a thick piece, begins at the least direct gap of 5.15 eV.", "Some polarisation reaches 1 per μm at 6.05 eV, and at 6.41 eV all of them do, a spread of 0.36 eV. By axis, it is first reached at 6.41 eV across c and 6.05 eV along c. In between, the strongest absorption falls back to 0.97 per μm, at 6.23 eV.", "Up to 12 eV, the mean ε₂, smoothed by 0.1 eV, has peaks of 0.33 at 6.9 eV, 1.7 at 9.0 eV and 3.4 at 11.4 eV.", "Spin–orbit coupling, which is left out, narrows the least direct gap by 0.10 eV, and may move the onsets by as much.", "The onsets share the error of HSE06's gap. In our tests on crystals other than halides to which it gave 4 to 6 eV, HSE06 missed 14 measured band gaps by 0.4 eV on average, nearly always too narrow, and 28 edges of absorption by as much, either way."]}, "run_times": {"this_property": ["HSE06 single point with band energies (36 atoms, 16 k-points, bands at 2 k-points): 42 s on 16 vCPUs (AMD EPYC).", "r²SCAN single point with independent-particle optics (36 atoms, 49 k-points, 336 bands, k·p interpolation between the k-points): 2.4 min on 4 vCPUs (AMD EPYC).", "r²SCAN single point with independent-particle optics (36 atoms, 49 k-points, 1 k-point for the optics, 90 empty bands): 46 s on 4 vCPUs (AMD EPYC).", "Together these used 24 vCPU-minutes."]}}